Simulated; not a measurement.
{"formula": "EuNiGe2", "space_group": "Cmcm", "property": "plasma frequency and Fermi velocity", "method": {"name": "r²SCAN", "program": "The DFT code and BoltzTraP2 26.3.1", "known_error": "In our tests on 28 metals, its plasma frequencies missed the measured ones by 13% in the median and were mostly too high, most of all in the magnets Fe and FeSn, at 1.7 and 2.6 times the measured."}, "notes": ["The sums over the Fermi surface are at 300 K, without spin–orbit coupling, averaged over magnetic domains. The plasma frequency is Drude's, unscreened. All electrons are taken to have one mean free path λ, which isn't calculated. Correlations that make electrons heavier are left out.", "These are the figures of the magnetic order that is given, and can change much with that order.", "The remaining notes are on the crystal's structure and ground state.", "r²SCAN puts Eu's filled 4f levels too high, which narrows the gap of a compound of divalent Eu or closes it, and its volume can be 5% too small. It also binds trivalent Eu too weakly, by about 0.6 eV for each Eu atom beyond its usual error, in our test against measurement.", "r²SCAN can choose the wrong magnetic order in a metal."], "caution": "Some of these results are doubtful; see the notes after them.", "values": {"plasma_frequency_eV": 2.93, "rms_fermi_velocity_1e5_m_per_s": 3.14, "resistivity_times_mean_free_path_1e-16_ohm_m2": 19.4, "lowest_plasma_frequency_eV": 2.44, "highest_plasma_frequency_eV": 3.25, "resistivity_times_mean_free_path_along_best_axis_1e-16_ohm_m2": 15.4, "resistivity_times_mean_free_path_along_worst_axis_1e-16_ohm_m2": 27.4}, "structure": {"cell": {"a": 4.279, "b": 16.82, "c": 4.162}, "sites": [["Eu", "4c", 0, 0.1082, 0.25], ["Ni", "4c", 0, 0.318, 0.25], ["Ge", "4c", 0, 0.4564, 0.25], ["Ge", "4c", 0, 0.75, 0.25]], "relaxed_in": "r²SCAN", "starting_structure": "a calculated one from the Materials Project"}, "ground_state": {"method": "r²SCAN", "program": "dft", "energy_above_hull_meV_per_atom": 0, "magnetic_order": "antiferromagnetic"}, "notes_on_the_results": {"notes": ["The plasma frequency is 3.25 eV along c, 3.03 along a and 2.44 along b, with a root mean square of 2.93. On their own k-mesh, these sums have 0.63 states per eV and atom at the Fermi level.", "The resistivity times λ is 15.4 × 10⁻¹⁶ Ω m² along c, 18.9 along a and 27.4 along b, with a harmonic mean of 19.4.", "A check of the slopes at some points suggests that the interpolation makes the plasma frequency about 5% too low."]}, "run_times": {"this_property": ["r²SCAN single point with band energies, 35 runs (16 atoms, 288 k-points, spin-polarised): from 73 s (bands at 127 k-points) to 2.3 min (bands at 427 k-points) on 16 vCPUs, summing to 65 min.", "BoltzTraP2, band interpolation and Boltzmann transport, 4 runs (16 atoms): from 6 s (32 bands, 127 irreducible k-points) to 51 s (34 bands, 2,884 irreducible k-points) on 4 vCPUs (AMD EPYC), summing to 80 s.", "BoltzTraP2, band interpolation and Boltzmann transport (16 atoms, 34 bands, 8,096 irreducible k-points): 4.4 min on 32 vCPUs (AMD EPYC).", "Together these used 20 vCPU-hours."]}}